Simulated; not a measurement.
{"formula": "NbPd9Cu2", "space_group": "P4/mmm", "property": "vacancy", "of": {"defect": "Cu vacancy", "charge": 0}, "method": {"name": "r²SCAN supercell, relaxed in a fixed cell", "program": "dft", "known_error": "In 25 pure metals the vacancy's energy was 0.3 eV from the measured one on average and up to 1.1 eV off; no alloy or metallic compound was checked, and of magnetic compounds only two oxides, whose O vacancies were 0.3 and 0.9 eV too high."}, "notes": ["It is in a supercell of 96 atoms that repeats every 11.0 Å.", "In the compound the chemical potential of Cu is at most its element's, and wherever it is lower, the vacancy costs less by as much."], "structure": {"cell": {"a": 3.899, "c": 11.508}, "sites": [["Nb", "1a", 0, 0, 0], ["Pd", "1c", 0.5, 0.5, 0], ["Pd", "2e", 0, 0.5, 0.5], ["Pd", "2h", 0.5, 0.5, 0.3336], ["Pd", "4i", 0, 0.5, 0.1675], ["Cu", "2g", 0, 0, 0.3396]], "relaxed_in": "r²SCAN", "starting_structure": "a calculated one from the Alexandria database"}, "values": {"formation_energy_with_its_atom_put_in_its_element_eV": 1.33, "the_same_with_no_atom_moved_eV": 1.34, "element_as": "fcc Cu (space group Fm-3m)", "change_of_net_moment_muB": 0.0}, "ground_state": {"method": "r²SCAN", "program": "dft", "energy_above_hull_meV_per_atom": 47, "magnetic_order": "none"}, "notes_on_the_results": {"notes": ["Relaxing moves the nearest atoms: 12 Pd by 0.01 Å inwards on average.", "A learned potential (PET-OMat) gave DFT its first guess, and found no other low minimum by pushing the atoms around this vacancy."]}, "run_times": {"this_property": ["The learned potential PET-OMat, relaxations of a supercell with a vacancy (95 atoms, 1 defect position): 33 s on 16 vCPUs (AMD EPYC).", "r²SCAN relaxation in a fixed cell, 2 runs (3×3×3 k-mesh, 4 steps): 94 s (96 atoms) and 1.7 min (95 atoms) on 16 vCPUs (AMD EPYC).", "r²SCAN single point, 4 runs (95 atoms): from 88 s (3×3×3 k-mesh) to 4.3 min (96 k-points) on 16 vCPUs (AMD EPYC), summing to 12 min.", "r²SCAN single point, 2 runs (12 atoms): 13 s (216 k-points) and 28 s (768 k-points) on 4 vCPUs (Intel Xeon).", "Together these used 4.3 vCPU-hours.", "Its runs, timed or not, include those on the perfect crystal, but not any shared ones behind its element's energy."]}}